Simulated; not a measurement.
{"film": "Mo", "face": "Mo(110)", "precursor": "Mo(CH2CHCH2)4", "co_reactants": ["NH3"], "about": "A calculated cycle of thermal atomic layer deposition (ALD), in growth on one face of the film itself, so it says nothing of nucleation on another material. Its values are calculated, and use a measurement only where they say so. The precursor and the process may never have been tried, and volatility wasn't calculated. * marks an adsorbed species, (g) a gas and (s) a solid. Formulas show which atoms are joined, and no multiple bonds.", "caveat": "In rev-vdW-DF2's tests of this slab with Cl, CO and an adatom, a finer k-mesh than the energies' moved an energy of adsorption by up to 0.03 eV (1.5%), a wider cell (where the site was the same) by 0.02 eV (0.8%), and more held layers by 0.02 eV (0.9%), where the percentages are of those energies' mean size.", "series": ["Thermal ALD on Mo(110) with NH3, in which the metal's precursor changes", "Thermal ALD on Mo(110) from Mo(CH2CHCH2)4, in which the co-reactant changes", "Thermal ALD from Mo(CH2CHCH2)4 and NH3, in which the film or its face changes"], "conditions": "Mo(CH2CHCH2)4 at 10 Pa for 2 s, then NH3 at 100 Pa for 10 s, each followed by 5 s in vacuum.", "method": {"slab": "The slab was cut from the crystal at rev-vdW-DF2's lattice (a = 3.149 Å), and is 6.7 Å thick, with its lowest 50% of atoms held.", "dft": "Plane-wave PAW DFT in our DFT code. Each adsorbed fragment and each step was calculated alone on a slab about 11 to 14 Å wide. Learned potentials proposed poses and paths, and rev-vdW-DF2 gave the structures and the adsorbates' harmonic vibrations. r²SCAN+rVV10, optB88-vdW and RPBE are single points on those. optB88-vdW is close kin to rev-vdW-DF2, so their agreement shows little. RPBE has no dispersion, and can leave a molecule unbound on those structures, which acts as a false barrier to its landing, so its kinetics means little for bulky precursors.", "network": "The steps were listed by rule: the loss of each ligand, the scissions of small fragments, chosen transfers of H and of ligands, and the ways to volatile products. A step outside that list may be faster. A metal complex or silane that any of our cycles doses is taken only in the pose in which it lands, even where a step makes it on the face. Some have a form that is lower by 0.2 to about 2 eV, so such a step can be far too slow. A larger ligand breaks down only by the one or two routes that a rough search with the learned potential PET-MAD found easiest, and takes H in one order. That choice matters: for one Ru precursor, adding other cycles' carbon fragments cut the growth 7 to 600 times, and the precursor's own deposition thousands of times.", "rates": "Harmonic transition-state theory, on the adsorbates' own modes less a saddle's lowest, with those under 50 cm⁻¹ raised to that, and ideal gases with their full entropy. There's no tunnelling, and equivalent paths count once. Diffusion and a molecule's landing in its adsorbed state are assumed to have no barrier. An atom joins or leaves a solid, with no barrier, as a bare adatom. On a flat face a lone one usually lies well above the solid, so the last ligand may leave more easily at a real step or island. A metal atom can also do so with one of the face's O, as at a kink, and in a further run with one halogen. Either can give etching, which may or may not be real. Where DFT's layers of a compound film's own elements, or of Al or Zn, gather into islands, atoms also pass straight between those and the solids, which can speed etching as well as growth, though a step's values are a lone adatom's. Other atoms first have to leave theirs.", "simulation": "Our own mean-field rate equations, with 15 sites a nm² and nothing fitted to measurements, ran from the clean face for up to 100 cycles. Residues can go on building up for thousands, so even a growth that isn't marked as still changing may later fall, or stop. By-products never return, one with a metal, Si or B but no C or H leaves no faster than its vapour pressure in that functional allows (where it isn't also a reactant, and the calculated solids and 100 Pa of O2 can make it up; RPBE's is often many powers of ten above the others', and can give false etching), and the face keeps its structure. In a cycle, residues stay on top and block the face, and a solid that their chemical potentials favour is only noted. The precursor was also run by itself, on the steps that all its cycles on this face share, and once more with its metal's carbides, nitrides, oxides and phosphides free to grow and one atomic layer of the film within reach. Any carbon of its own can also become graphite, with no barrier, in a third such run, and in no other. In those three its own O, and its N except on a nitride, are crowded as its other fragments are. No other solid has a surface of its own, so the model can miss the growth of an oxide that ends a real window. The cycles ended sooner only where they repeated exactly, or were very slow to integrate. Any others are marked as still changing if their deposit varied by over 5% plus 0.005 atoms a nm² in the last 30, unless they swing. A swing's mean can depend on the time steps. Bare foreign adatoms that are under 1e-20 a site name no solid, unless the face also holds islands of them, or bare carbon chains.", "crowding": "A fragment's binding weakens as in DFT's layers of it, or of one with the same two or more atoms other than H, and steeply beyond the densest, which a small cell can make too sharp for a large ligand. Any other, and NH3, is raised by the layer's spreading pressure times its van der Waals footprint, and if it's volatile by at most its binding. Any attraction in DFT's layers is left out, unless single atoms gather into islands. A gas with a calculated vapour pressure counts as volatile above 1e-4 Pa, a sharp switch that can itself start or stop the growth. Only this cycle's own layers lend their curves, so another cycle on this face may crowd the same fragment differently. A molecule that may lie on top of the layer takes almost no room, so one that evaporates slowly can pile up past a layer. A metal complex's saddle is raised as its reactants are, and any other by the mean of its two sides. There are no hydrogen bonds between unlike species, so NH3 and H2O are hindered too much. In 5678 of our rev-vdW-DF2 calculations of a fragment or a saddle in a layer of another, made after this rule was chosen, the mean rise was 0.52 eV, and 0.80 eV by this rule, whose mean error was 0.50 eV (77% of the rises' mean size). 40% of those layers were of O, CO, Cl or F, and 75% on pure metals. A full layer can jam, since a step's products need their whole size in it, which can give a false lack of growth. Growth can be very sensitive to those sizes: making one residue 7% smaller cut one cycle's a hundredfold, and giving fragments that differ only in H their own sizes, in place of one, moved some onsets by over 200 K, in several functionals alike. The model also assumes that H crowds only H, that bare metal atoms crowd only each other, that a co-reactant's own O, N, halogen, Si, B, Al or Zn species crowd only each other (but for O beside a halide or oxide precursor), and that all the rest crowd each other. In DFT's layers those groups do crowd each other. The assumption stands in for a real layer's defects and for reactions on top of it, so the groups' amounts can add up to more than a real face holds. One further run has a single group. Where a layer was calculated in two cells, and its lone fragment binds more strongly in the wider one than in the narrower, that gain is left out, as is any smaller repulsion."}, "checks_against_measurements": ["This model missed our pass mark against published processes (70% of each outcome right, and temperatures within 50 K, better than guessing their median and 75% in order). So did an earlier version, whose cases guided its changes. It ran at its own doses, on flat faces, and is fitted to no case, but wasn't built blind to any. Growth counted, self-limited or not, at any temperature that the paper tried, unless one foreign solid stayed favoured. The figures are rev-vdW-DF2's. Its new cases are too few for a pass. Of 6 processes that grew the metal, it grew it in 3, but all of those are just old cases with one more dose. In 6 that grew an oxide or a nitride, it grew no metal, but nothing else either. For 7 precursors, its temperatures of decomposition were a mean 219 K from the published ones (42% of the absolute temperature; +162 K with its sign), or 120 K (23%; +40 K) if their carbon can become graphite, against 85 K for guessing their median. Many of the published ones are only upper bounds, and one is disputed. On the old cases, which are no test of the changes, it grew the metal in 19 of the 24 that did (RPBE in 4, and rev-vdW-DF2 in 2 if every adsorbate crowds every other), and wrongly in 3 of the 11 that didn't. It was off by 78 K (16%; +58 K) in 18 lowest reported temperatures of growth, against 47 K for guessing, and by 267 K (50%; +255 K) in 8 of decomposition, or 126 K (24%; +37 K) with graphite, against 86 K. Temperatures outside 50 to 650 °C count as those ends, and without graphite 9 of the 15 precursors didn't decompose below 650 °C. Most of the processes that grew the metal burn the ligands of Ru, Rh or Ir, and none confirms the model's growth from a chloride, or of a silicide or an aluminide.", "Against the tabulated enthalpies of 26 whole reactions of 12 precursors (halides, carbonyls and RuO₄), for each molecule of precursor, the mean absolute error was 1.57 eV (47% of the mean size) in rev-vdW-DF2, 1.59 (47%) in r²SCAN+rVV10, 1.94 (57%) in optB88-vdW and 1.76 (52%) in RPBE. Every one was too far uphill in every method, so the methods' spread doesn't show this error. VASP repeated three of them in all but RPBE, and was a further 0.05 to 0.36 eV uphill (2% to 13% of the error). In rev-vdW-DF2, 93 differences between them of over 0.3 eV (5.1 on average) were 15% off, and 95% had the right sign. So rev-vdW-DF2 missed our pass mark (0.5 eV and 15%). For 3 that burn two precursors' ligands, the mean absolute error was 5.53 eV (8.9% of the mean size) in rev-vdW-DF2, 4.46 (7.1%) in r²SCAN+rVV10, 5.67 (9.1%) in optB88-vdW and 4.88 (7.8%) in RPBE. So rev-vdW-DF2 missed our pass mark (the same).", "Against 15 barriers of small molecules on Ru, Rh, Ir and NiAl, derived from measurements (three are those of functionals that match molecular beams, one of them RPBE), the mean absolute error was 0.41 eV (46% of the mean size) in rev-vdW-DF2, 0.50 (55%) in r²SCAN+rVV10, 0.35 (39%) in optB88-vdW and 0.16 (18%) in RPBE. On average rev-vdW-DF2 put the 7 from the gas 0.56 eV (77%) too low, the 5 splittings on the surface 0.29 eV (31%) too low and the 3 recombinations 0.28 eV (22%) too high. In rev-vdW-DF2, 29 differences between them of over 0.2 eV (0.87 on average) were 58% off, and 86% had the right sign. So rev-vdW-DF2 missed our pass mark (0.2 eV and 25%, with differences under 50% off and 85% right in sign). RPBE met it. Trends between faces are barely tested. No measured case had a halogen, a precursor or a large ligand, or was on Mo or a silicide.", "Against 9 binding energies of H, O and small molecules on Ru, Rh and Ir, derived from measurements, the mean absolute error was 0.33 eV (29% of the mean size) in rev-vdW-DF2, 0.49 (43%) in r²SCAN+rVV10, 0.33 (29%) in optB88-vdW and 0.29 (25%) in RPBE. In rev-vdW-DF2, all of them were too strong. RPBE's error is mostly that of NH₃ and two alkanes, which it binds too weakly or not at all. In rev-vdW-DF2, 7 differences between them of over 0.2 eV (0.61 on average) were 25% off, and 100% had the right sign. So rev-vdW-DF2 missed our pass mark (0.2 eV and 25%, with differences under 50% off and 85% right in sign). Trends between faces are barely tested. No measured case had a halogen, a precursor or a large ligand, or was on Mo or a compound."], "this_network": {"fragments": 43, "steps": {"with a saddle": 61, "with an estimated top": 4, "left out for want of a value": 1}, "layers": 12, "left_out": ["Mo(CH2CHCH2)2* + H* → Mo(CH2CHCH2)* + CH3CHCH2*"]}, "how_steps_are_given": "Each functional's list is the reaction energy and the barrier (electronic, in eV), and log10 of the rate constant per second at 200, 300 and 400 °C. All are for the bare face, and count from reactants that lie apart, so crowding changes them. A rate is the constant times each reactant's coverage, and a landing's is for one site at its dose's pressure. The bonds and the prefactor are rev-vdW-DF2's, and the prefactor goes with the electronic barrier at 300 °C. The lists of fastest steps rank only scissions, chosen transfers and desorption, and not additions or most other reverse steps, which may be faster.", "cycle": {"simulation": "rev-vdW-DF2's at 400 °C", "outcome": "no growth of Mo, with solid C favoured", "route": "A closed route for one unit of film, which doesn't run at any useful rate. It's pieced together from the commonest steps in any of that simulation's cycles, with a preference for taking up a co-reactant and for ordinary by-products.", "net": {"reaction": "Mo(CH2CHCH2)4(g) + NH3(g) → Mo(s) + 11/3 CH3CHCH2(g) + HCN(g)", "electronic energy, and free energy at 200, 300 and 400 °C with each gas at 1 bar, in eV": {"rev-vdW-DF2": [0.16, -2.72, -3.28, -3.82], "r²SCAN+rVV10": [0.36, -2.53, -3.08, -3.63], "optB88-vdW": [0.13, -2.75, -3.31, -3.85], "RPBE": [-1.17, -4.06, -4.61, -5.16]}, "agreement": "The functionals agree on the sign at 300 °C, where they differ by up to 1.53 eV, or 43% of its mean size.", "by_other_methods": {"about": "Enthalpy at 298 K, partly from measurement. The gases and the solid's free atoms are in each method, in Gaussians, with rev-vdW-DF2's vibrations. The atoms condense by their elements' measured enthalpies of sublimation (CRC Handbook, 2000), and a compound forms from its elements in rev-vdW-DF2. It has no spin–orbit coupling, whose lowering of a heavy atom would put deposition further downhill. No rate or simulation uses it. Against the tabulated enthalpies of 12 reductions of gaseous halides and oxides by H₂, the mean absolute error was 0.46 eV (20% of the mean size) in ωB97M-V, 0.55 (23%) in ωB97M(2) and 0.35 (15%) in CCSD(T). So ωB97M-V missed our pass mark (0.5 eV and 15%). On the 26 reactions by which the slabs' methods were checked, the mean absolute error was 0.72 eV (21% of the mean size) in ωB97M-V, 0.85 (25%) in ωB97M(2) and 0.32 (9.4%) in CCSD(T). On the 3 that burn ligands, the mean absolute error was 1.68 eV (2.7% of the mean size) in ωB97M-V, 1.68 (2.7%) in ωB97M(2) and 0.32 (2.1%) in CCSD(T) (on the 1 that gave a value). No scored case had Rh or Ir.", "enthalpy_at_25_°C_eV": {"CCSD(T)": -0.76, "ωB97M-V": -1.22, "ωB97M(2)": -0.44}}}, "doses": [{"dose": "Mo(CH2CHCH2)4", "sum": "Mo(CH2CHCH2)4(g) + 2 H* → Mo(s) + 11/3 CH3CHCH2(g) + 1/2 C2*", "steps": [{"step": "Mo(CH2CHCH2)4(g) → Mo(CH2CHCH2)4*", "rev-vdW-DF2": [-2.42, 0.0, 3.7, 3.7, 3.6], "r²SCAN+rVV10": [-2.95, 0.0, 3.7, 3.7, 3.6], "optB88-vdW": [-2.16, 0.0, 3.7, 3.7, 3.6], "RPBE": [-0.26, 0.0, 3.7, 3.7, 3.6]}, {"step": "Mo(CH2CHCH2)4* → Mo(CH2CHCH2)3* + CH2CHCH2*", "rev-vdW-DF2": [-4.38, 0.66, 5.3, 6.6, 7.6], "r²SCAN+rVV10": [-4.62, 0.64, 5.5, 6.8, 7.8], "optB88-vdW": [-4.08, 0.55, 6.5, 7.6, 8.4], "RPBE": [-3.48, 0.44, 7.7, 8.6, 9.3], "bonds_at_the_saddle": "Mo–C 2.67 Å", "log10_prefactor": 12.5}, {"step": "Mo(CH2CHCH2)3* → Mo(CH2CHCH2)2* + CH2CHCH2*", "rev-vdW-DF2": [-1.26, 0.07, 12.2, 12.3, 12.4], "r²SCAN+rVV10": [-1.43, 0.07, 12.2, 12.3, 12.4], "optB88-vdW": [-1.13, 0.08, 12.1, 12.2, 12.3], "RPBE": [-1.07, 0.09, 12.0, 12.1, 12.2], "bonds_at_the_saddle": "Mo–C 2.65 Å", "log10_prefactor": 12.9}, {"step": "Mo(CH2CHCH2)2* → Mo(CH2CHCH2)* + CH2CHCH2*", "times": "2/3", "rev-vdW-DF2": [0.3, 1.01, 2.2, 4.2, 5.5], "r²SCAN+rVV10": [0.34, 1.11, 1.1, 3.3, 4.8], "optB88-vdW": [0.26, 0.89, 3.5, 5.2, 6.4], "RPBE": [0.18, 0.85, 3.9, 5.6, 6.7], "bonds_at_the_saddle": "Mo–C 3.08 Å", "log10_prefactor": 13.1}, {"step": "Mo(CH2CHCH2)2* → Mo(CH2CHCH2)(CH2CHCH)* + H*", "times": "1/3", "rev-vdW-DF2": [-0.03, 0.62, 7.9, 8.9, 9.6], "r²SCAN+rVV10": [-0.04, 0.68, 7.3, 8.4, 9.1], "optB88-vdW": [-0.09, 0.65, 7.6, 8.7, 9.4], "RPBE": [-0.26, 0.66, 7.5, 8.6, 9.3], "bonds_at_the_saddle": "C–H 1.68 Å", "log10_prefactor": 14.3}, {"step": "Mo(CH2CHCH2)(CH2CHCH)* → Mo(CH2CHCH2)* + CH2CHCH*", "times": "1/3", "rev-vdW-DF2": [-0.05, 0.9, 3.7, 5.3, 6.4], "r²SCAN+rVV10": [-0.03, 0.95, 3.2, 4.9, 6.1], "optB88-vdW": [-0.02, 0.9, 3.7, 5.3, 6.4], "RPBE": [0.09, 1.02, 2.5, 4.3, 5.6], "bonds_at_the_saddle": "Mo–C 3.18 Å", "log10_prefactor": 13.2}, {"step": "Mo(CH2CHCH2)* → Mo* + CH2CHCH2*", "rev-vdW-DF2": [-0.13, 0.54, 6.8, 7.8, 8.5], "r²SCAN+rVV10": [-0.14, 0.53, 6.8, 7.8, 8.5], "optB88-vdW": [-0.15, 0.51, 7.0, 8.0, 8.6], "RPBE": [-0.2, 0.51, 7.0, 8.0, 8.6], "bonds_at_the_saddle": "Mo–C 3.01 Å", "log10_prefactor": 12.5}, {"step": "CH2CHCH* → CHCHCH* + H*", "times": "1/3", "rev-vdW-DF2": [-0.43, 0.39, 10.3, 10.8, 11.2], "r²SCAN+rVV10": [-0.51, 0.4, 10.2, 10.7, 11.1], "optB88-vdW": [-0.37, 0.41, 10.0, 10.6, 11.0], "RPBE": [-0.35, 0.4, 10.1, 10.7, 11.1], "bonds_at_the_saddle": "C–H 1.53 Å", "log10_prefactor": 14.2}, {"step": "CHCHCH* → C2H2* + CH*", "times": "1/3", "rev-vdW-DF2": [-1.16, 0.17, 11.2, 11.5, 11.7], "r²SCAN+rVV10": [-1.32, 0.15, 11.5, 11.8, 11.9], "optB88-vdW": [-1.18, 0.18, 11.1, 11.5, 11.7], "RPBE": [-1.22, 0.16, 11.4, 11.6, 11.9], "bonds_at_the_saddle": "C–C 1.84 Å", "log10_prefactor": 13.1}, {"step": "C2H2* → CHC* + H*", "times": "1/3", "rev-vdW-DF2": [-0.03, 1.07, 3.5, 5.3, 6.5], "r²SCAN+rVV10": [-0.08, 1.12, 3.0, 4.8, 6.1], "optB88-vdW": [-0.01, 1.1, 3.2, 5.0, 6.3], "RPBE": [0.01, 1.12, 3.0, 4.9, 6.2], "bonds_at_the_saddle": "C–H 1.69 Å", "log10_prefactor": 14.7}, {"step": "CHC* → C2* + H*", "times": "1/3", "rev-vdW-DF2": [-0.15, 1.0, 3.8, 5.5, 6.6], "r²SCAN+rVV10": [-0.21, 1.02, 3.6, 5.3, 6.5], "optB88-vdW": [-0.14, 1.05, 3.3, 5.1, 6.3], "RPBE": [-0.1, 1.05, 3.3, 5.0, 6.3], "bonds_at_the_saddle": "C–H 1.39 Å", "log10_prefactor": 14.3}, {"step": "CH* → C* + H*", "times": "1/3", "rev-vdW-DF2": [-0.01, 1.11, 2.3, 4.2, 5.5], "r²SCAN+rVV10": [-0.03, 1.18, 1.5, 3.5, 4.9], "optB88-vdW": [0.04, 1.17, 3.6, 5.0], "RPBE": [0.16, 1.24, 0.9, 3.0, 4.5], "bonds_at_the_saddle": "C–H 1.53 Å", "log10_prefactor": 13.9}, {"step": "CH2CHCH2* + H* → CH3CHCH2*", "times": "11/3", "rev-vdW-DF2": [0.69, 1.01, 2.5, 4.4, 5.8], "r²SCAN+rVV10": [0.79, 1.11, 1.4, 3.6, 5.1], "optB88-vdW": [0.61, 0.99, 2.8, 4.7, 6.0], "RPBE": [0.48, 0.92, 3.5, 5.3, 6.5], "bonds_at_the_saddle": "C–H 1.54 Å", "log10_prefactor": 13.3}, {"step": "CH3CHCH2* → CH3CHCH2(g)", "times": "11/3", "rev-vdW-DF2": [1.74, 1.74, -0.9, 2.4, 4.6], "r²SCAN+rVV10": [1.98, 1.98, -3.4, 0.3, 2.8], "optB88-vdW": [1.62, 1.62, 0.3, 3.4, 5.5], "RPBE": [0.72, 0.72, 10.0, 11.3, 12.2], "log10_prefactor": 17.6}, {"step": "2 C* → C2*", "times": "1/6", "rev-vdW-DF2": [-0.13, 1.65, -4.3, -1.3, 0.9], "r²SCAN+rVV10": [-0.1, 1.72, -5.0, -1.9, 0.4], "optB88-vdW": [-0.21, 1.57, -3.5, -0.6, 1.4], "RPBE": [-0.35, 1.39, -1.5, 1.1, 2.8], "bonds_at_the_saddle": "C–C 2.06 Å", "log10_prefactor": 13.2}, {"step": "Mo* → Mo(s)", "reaction_energy_eV": {"rev-vdW-DF2": -1.12, "r²SCAN+rVV10": -1.18, "optB88-vdW": -1.03, "RPBE": -0.99}}]}, {"dose": "NH3", "sum": "NH3(g) + 1/2 C2* → HCN(g) + 2 H*", "steps": [{"step": "NH3(g) → NH3*", "rev-vdW-DF2": [-1.12, 0.0, 5.3, 5.2, 5.2], "r²SCAN+rVV10": [-1.21, 0.0, 5.3, 5.2, 5.2], "optB88-vdW": [-1.12, 0.0, 5.3, 5.2, 5.2], "RPBE": [-0.67, 0.0, 5.3, 5.2, 5.2]}, {"step": "C2* → 2 C*", "times": "1/2", "rev-vdW-DF2": [0.13, 1.78, -5.2, -2.0, 0.3], "r²SCAN+rVV10": [0.1, 1.82, -5.6, -2.3, 0.1], "optB88-vdW": [0.21, 1.78, -5.1, -1.9, 0.4], "RPBE": [0.35, 1.74, -4.7, -1.5, 0.7], "bonds_at_the_saddle": "C–C 2.06 Å", "log10_prefactor": 13.7}, {"step": "NH3* + N* → NH2* + NH*", "rev-vdW-DF2": [-0.63, 0.58, 7.3, 8.1, 8.7], "r²SCAN+rVV10": [-0.65, 0.62, 7.0, 7.8, 8.4], "optB88-vdW": [-0.62, 0.6, 7.1, 7.9, 8.5], "RPBE": [-0.45, 0.7, 6.1, 7.1, 7.8], "bonds_at_the_saddle": "N–H 1.22 Å, N–H 1.45 Å", "log10_prefactor": 13.2}, {"step": "NH2* → NH* + H*", "rev-vdW-DF2": [-0.92, 0.52, 9.3, 10.0, 10.5], "r²SCAN+rVV10": [-1.03, 0.5, 9.5, 10.1, 10.6], "optB88-vdW": [-0.89, 0.59, 8.5, 9.3, 9.9], "RPBE": [-0.81, 0.62, 8.2, 9.1, 9.7], "bonds_at_the_saddle": "N–H 1.27 Å", "log10_prefactor": 14.5}, {"step": "NH* → H* + N*", "times": "2", "rev-vdW-DF2": [-0.2, 1.16, 2.6, 4.5, 5.9], "r²SCAN+rVV10": [-0.25, 1.21, 2.1, 4.1, 5.5], "optB88-vdW": [-0.2, 1.22, 2.0, 4.0, 5.4], "RPBE": [-0.2, 1.19, 2.4, 4.3, 5.7], "bonds_at_the_saddle": "N–H 1.30 Å", "log10_prefactor": 14.8}, {"step": "C* + N* → CN*", "rev-vdW-DF2": [0.51, 1.96, -7.7, -4.1, -1.5], "r²SCAN+rVV10": [0.58, 2.09, -9.1, -5.2, -2.5], "optB88-vdW": [0.52, 1.95, -7.5, -4.0, -1.4], "RPBE": [0.43, 1.84, -6.4, -3.0, -0.6], "bonds_at_the_saddle": "C–N 1.88 Å", "log10_prefactor": 13.2}, {"step": "CN* + H* → HCN*", "rev-vdW-DF2": [0.12, 1.24, 0.5, 2.8, 4.4], "r²SCAN+rVV10": [0.18, 1.32, -0.4, 2.1, 3.8], "optB88-vdW": [0.11, 1.25, 0.4, 2.7, 4.3], "RPBE": [0.08, 1.24, 0.5, 2.8, 4.4], "bonds_at_the_saddle": "C–H 1.65 Å", "log10_prefactor": 13.7}, {"step": "HCN* → HCN(g)", "rev-vdW-DF2": [3.36, 3.36, -18.3, -12.1, -7.8], "r²SCAN+rVV10": [3.65, 3.65, -21.4, -14.7, -10.0], "optB88-vdW": [3.23, 3.23, -16.9, -11.0, -6.8], "RPBE": [2.58, 2.58, -9.9, -5.2, -1.9], "log10_prefactor": 17.4}]}]}, "competing_reactions": {"fastest_steps_of_each_reactant_and_ligand": {"Mo(CH2CHCH2)4*": [{"step": "Mo(CH2CHCH2)4* → Mo(CH2CHCH2)3(CH2CHCH)* + H*", "rev-vdW-DF2": [-4.42, 0.53, 7.9, 8.7, 9.4], "r²SCAN+rVV10": [-4.67, 0.66, 6.5, 7.6, 8.4], "optB88-vdW": [-4.1, 0.61, 7.1, 8.1, 8.8], "RPBE": [-3.17, 0.92, 3.7, 5.3, 6.4], "bonds_at_the_saddle": "C–H 1.31 Å", "log10_prefactor": 13.4}, {"step": "Mo(CH2CHCH2)4* → Mo(CH2CHCH2)3* + CH2CHCH2*", "values": "as above"}, {"step": "Mo(CH2CHCH2)4* + H* → Mo(CH2CHCH2)3* + CH3CHCH2*", "note": "Its top isn't a converged saddle, but is held where a learned potential's was. In DFT further bonds parted beyond its top.", "rev-vdW-DF2": [-3.68, -3.5, -0.4, 1.8], "r²SCAN+rVV10": [-3.83, 1.67, -4.3, -1.0, 1.3], "optB88-vdW": [-3.47, 1.55, -3.0, 0.0, 2.2], "RPBE": [-3.0, 1.36, -1.0, 1.7, 3.6], "log10_prefactor": 13.7}, {"step": "Mo(CH2CHCH2)4* → Mo(CH2CHCH2)4(g)", "rev-vdW-DF2": [2.42, 2.42, -12.2, -7.2, -3.6], "r²SCAN+rVV10": [2.95, 2.95, -17.9, -11.8, -7.6], "optB88-vdW": [2.16, 2.16, -9.5, -4.9, -1.7], "RPBE": [0.26, 0.26, 10.7, 11.8, 12.5], "log10_prefactor": 14.1}], "NH3*": [{"step": "NH3* + N* → NH2* + NH*", "values": "as above"}, {"step": "NH3* → NH2* + H*", "rev-vdW-DF2": [-0.83, 0.76, 5.8, 6.9, 7.7], "r²SCAN+rVV10": [-0.9, 0.78, 5.7, 6.8, 7.6], "optB88-vdW": [-0.82, 0.82, 5.2, 6.4, 7.3], "RPBE": [-0.65, 0.92, 4.1, 5.5, 6.5], "bonds_at_the_saddle": "N–H 1.33 Å", "log10_prefactor": 13.6}, {"step": "NH3* → NH3(g)", "rev-vdW-DF2": [1.12, 1.12, 4.3, 6.2, 7.5], "r²SCAN+rVV10": [1.21, 1.21, 3.3, 5.4, 6.8], "optB88-vdW": [1.12, 1.12, 4.3, 6.2, 7.4], "RPBE": [0.67, 0.67, 9.1, 10.2, 10.8], "log10_prefactor": 16.0}], "CH2CHCH2*": [{"step": "CH2CHCH2* → CH2CHCH* + H*", "rev-vdW-DF2": [-0.37, 0.53, 9.2, 10.0, 10.6], "r²SCAN+rVV10": [-0.41, 0.58, 8.7, 9.6, 10.3], "optB88-vdW": [-0.37, 0.54, 9.1, 9.9, 10.5], "RPBE": [-0.35, 0.57, 8.9, 9.7, 10.4], "bonds_at_the_saddle": "C–H 1.76 Å", "log10_prefactor": 14.7}]}, "the_precursor_alone": {"about": "One dose and purge of the precursor on the clean face at 400 °C, in rev-vdW-DF2's simulation.", "gases_given_off_less_taken_up_per_nm2": {"H2(g)": 12, "Mo(CH2CHCH2)4(g)": -1.2}, "left_on_each_nm2": {"C2*": 6.6, "C*": 0.89}, "one_of_its_routes": "Mo(CH2CHCH2)4(g) → Mo(s) + 10 H2(g) + 6 C2*", "steps": [{"step": "Mo(CH2CHCH2)4(g) → Mo(CH2CHCH2)4*", "values": "as above"}, {"step": "Mo(CH2CHCH2)4* → Mo(CH2CHCH2)3(CH2CHCH)* + H*", "values": "as above"}, {"step": "Mo(CH2CHCH2)3(CH2CHCH)* → Mo(CH2CHCH2)3* + CH2CHCH*", "note": "Its top isn't a converged saddle, but is held where a learned potential's was.", "rev-vdW-DF2": [-0.34, 1.57, -2.0, 0.9, 3.0], "r²SCAN+rVV10": [-0.36, 1.68, -3.2, 0.0, 2.2], "optB88-vdW": [-0.35, 1.44, -0.6, 2.1, 4.0], "RPBE": [-0.66, 1.12, 2.8, 4.9, 6.4], "log10_prefactor": 14.7}, {"step": "Mo(CH2CHCH2)3* → Mo(CH2CHCH2)2* + CH2CHCH2*", "values": "as above"}, {"step": "Mo(CH2CHCH2)2* → Mo(CH2CHCH2)(CH2CHCH)* + H*", "values": "as above"}, {"step": "Mo(CH2CHCH2)(CH2CHCH)* → Mo(CH2CHCH2)* + CH2CHCH*", "values": "as above"}, {"step": "Mo(CH2CHCH2)* → Mo* + CH2CHCH2*", "values": "as above"}, {"step": "CH2CHCH2* → CH2CHCH* + H*", "times": "2", "values": "as above"}, {"step": "CH2CHCH* → CHCHCH* + H*", "times": "4", "values": "as above"}, {"step": "CHCHCH* → C2H2* + CH*", "times": "4", "values": "as above"}, {"step": "C2H2* → CHC* + H*", "times": "4", "values": "as above"}, {"step": "CHC* → C2* + H*", "times": "4", "values": "as above"}, {"step": "CH* → C* + H*", "times": "4", "values": "as above"}, {"step": "2 C* → C2*", "times": "2", "values": "as above"}, {"step": "2 H* → H2*, with no saddle by assumption", "times": "10", "note": "Many starts of H2* fell apart as they relaxed on the learned potential PET-MAD, so the simulation lets it split and rejoin with no saddle, beside any path that has one. DFT didn't test that.", "reaction_energy_eV": {"rev-vdW-DF2": 1.01, "r²SCAN+rVV10": 1.13, "optB88-vdW": 0.99, "RPBE": 0.95}}, {"step": "H2* → H2(g)", "times": "10", "rev-vdW-DF2": [0.4, 0.4, 10.5, 11.1, 11.6], "r²SCAN+rVV10": [0.49, 0.49, 9.5, 10.3, 10.9], "optB88-vdW": [0.35, 0.35, 11.0, 11.6, 11.9], "RPBE": [0.21, 0.21, 12.6, 12.8, 13.0], "log10_prefactor": 14.7}, {"step": "Mo* → Mo(s)", "values": "as above"}]}, "by_thermodynamics": {"about": "Each reactant's most favourable overall reaction by itself or with the film, whatever its rate, among the calculated solids and this network's gases, by rev-vdW-DF2's free energy at 300 °C.", "Mo(CH2CHCH2)4": {"reaction": "23 Mo(s) + Mo(CH2CHCH2)4(g) → 12 Mo2C(s) + 10 H2(g)", "electronic energy, and free energy at 200, 300 and 400 °C with each gas at 1 bar, in eV": {"rev-vdW-DF2": [-7.78, -15.34, -16.41, -17.52], "r²SCAN+rVV10": [-6.24, -13.8, -14.87, -15.99], "optB88-vdW": [-7.06, -14.62, -15.69, -16.8], "RPBE": [-4.87, -12.42, -13.49, -14.61]}, "agreement": "The functionals agree on the sign at 300 °C, where they differ by up to 2.92 eV, or 19% of its mean size."}, "NH3": {"reaction": "2 Mo(s) + NH3(g) → Mo2N(s) + 3/2 H2(g)", "electronic energy, and free energy at 200, 300 and 400 °C with each gas at 1 bar, in eV": {"rev-vdW-DF2": [-0.29, -0.78, -0.82, -0.86], "r²SCAN+rVV10": [-0.12, -0.61, -0.64, -0.69], "optB88-vdW": [-0.35, -0.84, -0.88, -0.92], "RPBE": [0.37, -0.12, -0.16, -0.2]}, "agreement": "The functionals agree on the sign at 300 °C, where they differ by up to 0.72 eV, or 115% of its mean size."}}, "decomposition_in_the_gas": {"method": "Single points in Gaussian bases in our DFT code, on PBE0-D3(BJ) structures, for the single steps that a search with the learned potential OrbMol-v2 found likeliest. Saddles have transition-state theory's rates, and bonds that break without one a ceiling, from rejoining at every collision. The rates are for 10 Pa of the vapour in 100 Pa of N2, and are forward ones alone, so less is lost where the products rejoin. Surfaces, chains and routes of several steps aren't counted, and can be far faster. Against 5 measured rates of silanes' and aluminium alkyls' eliminations at high pressure, the rates were off by a mean factor of 18.1 in ωB97M-V, 19.8 in PBE0-D3(BJ) and 86.0 in r²SCAN-D4. As free-energy barriers, in ωB97M-V, 8 differences between them of over 0.2 eV (0.68 on average) were 29% off, and 100% had the right sign. So ωB97M-V missed our pass mark (tenfold, with differences under 50% off and 85% right in sign). No transition metal's rate was checked, nor the slowing at low pressure. These rates aren't in the simulation.", "Mo(CH2CHCH2)4": {"fastest_at_400_°C": "Mo(CH2CHCH2)4 → Mo(CH2CHCH2)3 + CH2CHCH2", "doubts": ["Some of these results are doubtful; see the notes after them."], "log10 of a ceiling on the calculated channels' forward rate per second at 200, 300 and 400 °C": {"ωB97M-V": [0.5, 4.2, 6.1], "PBE0-D3(BJ)": [1.8, 5.1, 6.3], "r²SCAN-D4": [3.1, 5.7, 6.5], "ωB97M(2)": [-4.4, 0.2, 3.4], "CCSD(T)": [-3.0, 1.3, 4.3]}, "notes_on_the_results": {"doubts": ["ωB97M-V's energy of Mo(CH2CHCH2)4 → Mo(CH2CHCH2)3 + CH2CHCH2 is 32 kJ/mol below CCSD(T)'s 255 (both electronic), so the main value is unsure.", "The energy of Mo(CH2CHCH2)4 → Mo(CH2CHCH2)3 + CH2CHCH2 by ωB97M(2) lies 44 kJ/mol outside the other functionals' 199 to 223 (all electronic). Either side may be wrong."]}}, "NH3": {"fastest_at_400_°C": "NH3 → NH2 + H", "log10 of a ceiling on the calculated channels' forward rate per second at 200, 300 and 400 °C": {"ωB97M-V": [-38.2, -29.6, -23.6], "PBE0-D3(BJ)": [-36.8, -28.6, -22.7], "r²SCAN-D4": [-36.3, -28.1, -22.3], "ωB97M(2)": [-38.4, -29.8, -23.8], "CCSD(T)": [-37.9, -29.4, -23.5]}}}}, "simulated_growth": {"about": "Simulated every 25 °C. Growth is the metal's atoms a nm² in the last cycle, and counts from 0.15. It's unlimited, as in chemical vapour deposition, if it's over 30 or if a dose of the precursor by itself still deposits over a quarter as much after 200 to 1,900 s of it, on the shared steps, which lack any traps or routes that this cycle's add. That deposit may then still be changing, by tenfold or more. What one reactant deposits otherwise is named at about that share, and etching is a net loss of the metal. Such rates assume an endless supply of gas. Self-limited growth needn't be saturated, since the cycle may clear the residues that stop a reactant by itself. A window is where growth is self-limited, the metal's share of the deposit is within 9 at.% of the film's, the precursor doesn't go on depositing with its residues, and no foreign solid is named. One is named only if it's favoured at the end of every dose (in unlimited growth, of the precursor's), among the elements and the incomplete set of compounds, nearly all binary, that were calculated. The face also has to hold over one atom a nm² of each of its foreign elements, even if only in whole ligands, so a solid may be favoured within a window too. Of several, the one that gains most for each of its atoms is named, though another may be more stable. All four functionals put every checked deposition from a halide, a carbonyl or RuO4 too far uphill, by about half of its enthalpy's mean size, so a lack of growth, or etching, may be false even where they agree.", "doubt": "As the precursor lands, a ligand already lets go of much of its hold on the metal, so its binding includes that, and its first barriers aren't those of the whole molecule. Whether a search finds such a form is partly chance, and can make similar precursors' binding differ by over 2 eV. The precursor's carbon has no sink in the model's main runs, so any that stays shuts the face, and limits the growth by assumption. A lack of deposition by the precursor alone, or a window's upper end, is therefore no sign that it's stable. In the other limit, if its carbon can also become graphite with no barrier, which may be too easy, the precursor alone first goes on depositing at 225 °C in rev-vdW-DF2. Only bare C atoms and chains become graphite, so any other fragments can jam the face, and delay that by over 100 K.", "rev-vdW-DF2": {"outcomes": {"50 to 500 °C": "no growth of Mo, with solid C favoured", "525 to 650 °C": "no growth of Mo, with solid MoC favoured"}, "°C": [100, 150, 200, 250, 300, 350, 400], "Mo in a cycle": [0, 0, 0, 0, 0, 0, 0.01], "Mo from the precursor alone, with no sink for its carbon": [0, 0, 0, 0, 0, 0, 0], "Mo from the precursor alone, if its residues can form solids, and its carbon graphite, with no barrier": [0, 0, 0.084, 1.9, 22, 280, 2600], "C left in broken ligands by its first dose": [3.5, 3.6, 4.3, 13, 14, 14, 14], "at_400_°C_where_the_cycles_give_no_growth": {"left_on_each_nm2": {"N*": 8.7, "C2*": 5.8, "C*": 0.85, "CN*": 0.82}, "most_limiting_step": "NH3* + N* → NH2* + NH*, in the dose and purge of NH3. Its barrier on the bare face is 0.58 eV. Made ten times faster both ways, it raises the growth a few cycles later from 0.01 to 0.079, the most of 20 tried that pile up no residue. Over the last 20 of 200 more cycles the mean growth is 0.081 with that haste, and 0.01 without."}}, "r²SCAN+rVV10": {"outcomes": {"50 to 550 °C": "no growth of Mo, with solid C favoured", "575 to 650 °C": "no growth of Mo, with solid MoC favoured"}, "°C": [100, 150, 200, 250, 300, 350, 400], "Mo in a cycle": [0, 0, 0, 0, 0, 0, 0], "Mo from the precursor alone, with no sink for its carbon": [0, 0, 0.027, 0, 0, 0, 0], "Mo from the precursor alone, if its residues can form solids, and its carbon graphite, with no barrier": [0, 0, 0.06, 0.4, 4.0, 46, 490], "C left in broken ligands by its first dose": [3.8, 4.1, 4.9, 7.4, 14, 14, 14], "at_400_°C_where_the_cycles_give_no_growth": {"left_on_each_nm2": {"N*": 10, "CN*": 5.8, "C2*": 1.3, "C*": 0.18}, "most_limiting_step": "HCN* → HCN(g), in the dose and purge of NH3. Its barrier on the bare face is 3.65 eV. Made ten times faster both ways, it raises the growth a few cycles later from 0.0024 to 0.011, the most of 16 tried that pile up no residue. Over the last 20 of 200 more cycles the mean growth is 0.012 with that haste, and 0.0026 without."}}, "optB88-vdW": {"outcomes": {"50 to 575 °C": "no growth of Mo, with solid C favoured", "600 °C": "no growth of Mo, with solid MoC favoured", "625 to 650 °C": "self-limited growth, with solid MoC favoured"}, "°C": [100, 150, 200, 250, 300, 350, 400], "Mo in a cycle": [0, 0, 0, 0, 0, 0, 0.021], "Mo from the precursor alone, with no sink for its carbon": [0.0094, 0, 0, 0, 0, 0, 0], "Mo from the precursor alone, if its residues can form solids, and its carbon graphite, with no barrier": [0.022, 0.072, 1.7, 22, 380, 4200, 31000], "still_changing_in_the_last_cycle": "75 °C", "C left in broken ligands by its first dose": [4.6, 5.9, 12, 13, 14, 14, 14], "at_400_°C_where_the_cycles_give_no_growth": {"left_on_each_nm2": {"N*": 8.1, "C2*": 5.7, "C*": 1.4, "CN*": 0.55}, "most_limiting_step": "NH3* + N* → NH2* + NH*, in the dose and purge of NH3. Its barrier on the bare face is 0.60 eV. Made ten times faster both ways, it raises the growth a few cycles later from 0.021 to 0.11, the most of 21 tried that pile up no residue. Over the last 20 of 200 more cycles the mean growth is 0.11 with that haste, and 0.021 without."}}, "RPBE": {"outcomes": {"50 to 575 °C": "no growth of Mo, with solid C favoured", "600 to 650 °C": "no growth of Mo, with solid Mo2C favoured"}, "°C": [100, 150, 200, 250, 300, 350, 400], "Mo in a cycle": [0, 0, 0, 0, 0, 0, 0], "Mo from the precursor alone, with no sink for its carbon": [0, 0, 0, 0, 0, 0, 0], "Mo from the precursor alone, if its residues can form solids, and its carbon graphite, with no barrier": [0.081, 0.13, 0.21, 0.32, 0.45, 0.63, 0.85], "C left in broken ligands by its first dose": [7.8, 7.1, 7.8, 9.0, 11, 11, 11], "at_400_°C_where_the_cycles_give_no_growth": {"left_on_each_nm2": {"N*": 7.8, "C2*": 5.3, "C*": 0.98}, "most_limiting_step": "NH3* + N* → NH2* + NH*, in the dose and purge of NH3. Its barrier on the bare face is 0.70 eV. Made ten times faster both ways, it raises the growth a few cycles later from 0.00051 to 0.0011, the most of 17 tried that pile up no residue. Over the last 20 of 200 more cycles the mean growth is 0.0028 with that haste, and 0.00049 without."}}, "rev-vdW-DF2, if every adsorbate crowds every other": {"50 to 100 °C": "no growth of Mo, with solid MoC favoured", "125 to 650 °C": "no growth of Mo, with solid C favoured"}}, "one_simulated_cycle": {"about": "Cycle 53 of rev-vdW-DF2's simulation at 400 °C, on each nm². Only the largest amounts are given.", "doses": [{"dose": "Mo(CH2CHCH2)4", "gases_given_off_less_taken_up": {"N2(g)": 0.2, "H2(g)": 0.099, "Mo(CH2CHCH2)4(g)": -0.01, "HCN(g)": 0.008}, "left_after_its_purge": {"N*": 8.4, "C2*": 5.9, "C*": 0.91, "CN*": 0.67}}, {"dose": "NH3", "gases_given_off_less_taken_up": {"H2(g)": 2.5, "NH3(g)": -1.7, "N2(g)": 0.59, "HCN(g)": 0.12}, "left_after_its_purge": {"N*": 8.7, "C2*": 5.8, "C*": 0.85, "CN*": 0.82}}]}, "simulated_window_up_to_400_°C": {"rev-vdW-DF2": "none", "r²SCAN+rVV10": "none", "optB88-vdW": "none", "RPBE": "none", "agreement": "No functional has one.", "rev-vdW-DF2, if every adsorbate crowds every other": "none", "rev-vdW-DF2, if the steps whose tops weren't found have no barrier": "none"}}